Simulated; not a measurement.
{"formula": "Y4IrTe", "space_group": "Pnma", "property": "orbital make-up of the electronic states", "method": {"name": "r²SCAN, with Löwdin's projections of the states", "program": "our DFT code", "known_error": "In our tests on 61 crystals, our DFT code and VASP agreed within 0.05 eV on a centre and 1 point on a share nine times in ten, but another choice of orbitals often changes a share by 10 to 60% of itself, and typically moves a centre by 0.1 eV, or by 0.3 for an early metal's d and 0.7 for a metal's p."}, "notes": ["Our DFT code projects the states on free atoms' orbitals, made orthogonal by Löwdin's method, and our own script averages over energy, so counts and shares are approximate.", "A shell's centre is the mean energy of the middle 80% of its filled states, over all its element's atoms, and its marks are the means around their 10% and 90% points. Its count includes its share of the bonds, so a formally empty shell has one too.", "Energies are from the Fermi level, and states are counted down to −12 eV, or −17 for Y 4d, Te 5s and Te 5p. A shell may have gaps between its marks, so its centre is a mean and needn't be a level. Weight in a distant band can pull a mark far out, and the centre too.", "Densities of states are of both spins, and are converged to about 5%, except beside narrow peaks and in dips. Those at the Fermi level are averaged over about 0.1 eV, so beside a steep edge they take in its tail.", "The rest of the states lies in shells that aren't named, such as most elements' outer s, or in no orbital, as between the atoms. Most metals' empty p shells aren't projected on, so their neighbours' counts and shares take in part of that weight.", "The d shell of Y is wide enough to take in part of the neighbours' states, so its weight in the filled states and at the Fermi level can be too high.", "These states are calculated without spin–orbit coupling, which would split Ir 5d and Te 5p."], "caution": "The crystal's structure or ground state is in some doubt; see the notes after the results.", "values": {"filled_shells": {"Y 4d": {"electrons_per_atom": 2.1, "centre_eV": -1.9, "lower_mark_eV": -4.6, "upper_mark_eV": -0.2}, "Ir 5d": {"electrons_per_atom": 8.1, "centre_eV": -2.8, "lower_mark_eV": -3.2, "upper_mark_eV": -2.1}, "Te 5s": {"electrons_per_atom": 1.6, "centre_eV": -12.47, "lower_mark_eV": -12.7, "upper_mark_eV": -11.6}, "Te 5p": {"electrons_per_atom": 4.4, "centre_eV": -4.26, "lower_mark_eV": -5.2, "upper_mark_eV": -2.6}}, "states_at_the_fermi_level_per_eV_per_atom": 0.68, "mean_states_per_eV_per_atom_in_ranges_from_the_fermi_level": {"−1.5 to 0 eV": 0.69, "−0.3 to 0 eV": 0.74, "0 to 0.3 eV": 0.66, "0 to 1.5 eV": 0.87}, "shares_at_the_fermi_level_percent": {"Y 4d": 77, "Ir 5d": 5, "Te 5p": 1, "the rest": 16}, "states_at_the_fermi_level_per_eV_per_atom_of_its_element": {"Y 4d": 0.79, "Ir 5d": 0.21, "Te 5s": 0.007, "Te 5p": 0.04}}, "structure": {"cell": {"a": 8.109, "b": 4.051, "c": 19.483}, "sites": [["Y", "4c", 0.0006, 0.25, 0.0677], ["Y", "4c", 0.3541, 0.25, 0.1453], ["Y", "4c", 0.3621, 0.25, 0.9515], ["Y", "4c", 0.4612, 0.25, 0.715], ["Ir", "4c", 0.2433, 0.25, 0.5473], ["Te", "4c", 0.2373, 0.25, 0.3091]], "relaxed_in": "r²SCAN", "starting_structure": "a calculated one from the Alexandria database"}, "ground_state": {"method": "r²SCAN", "program": "our DFT code", "energy_above_hull_meV_per_atom": 21, "magnetic_order": "ferromagnetic", "kind_of_order_is_decided_in_this_method": false}, "notes_on_the_results": {"notes": ["Within 1.5 eV of the Fermi level the density of states, per eV and atom and averaged over about 0.1 eV, is highest (1.08) at −0.40 eV. Within 1.5 eV of the Fermi level it is lowest (0.35) at the lower end of that range.", "The remaining notes are on the crystal's structure and ground state.", "The magnetic order is undecided, since the lowest states are too close to rank with confidence. DFT often gives a metal weak moments that the real one lacks, so this one's may not be real."]}, "run_times": {"this_property": ["Our DFT code, r²SCAN single point with density of states (24 atoms, 135 k-points, 512-point k-mesh for the density of states, spin-polarised): 23 min on 16 vCPUs (Intel Xeon)."]}}